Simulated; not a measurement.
{"fragment": "IrF", "formula": "IrF", "covered_by": "F*, 16 in the cell, or 10.2 a nm²", "face": "IrSi(011)", "about": "Part of a network of reactions for the thermal atomic layer deposition of IrSi on itself. The slab was cut from the crystal at rev-vdW-DF2's lattice (a = 5.556, b = 3.295, c = 6.265 Å), and is 7.4 Å thick, with its lowest 50% of atoms held and Si outermost. In rev-vdW-DF2 it had the lowest surface energy, by only 1 to 3%, of 38 endings of 9 low-index faces that aren't polar, each in its smallest cell, at chemical potentials midway between those of the film's equilibria with its two neighbouring solids. In rev-vdW-DF2's tests of this slab with Cl, CO and an adatom, a finer k-mesh than the energies' moved an energy of adsorption by up to 0.03 eV (1.6%), and more held layers by 0.07 eV (4.1%), where the percentages are of those energies' mean size.", "method": "Plane-wave PAW DFT in our DFT code. rev-vdW-DF2 made the structures and vibrations, from starts that learned potentials proposed, and r²SCAN+rVV10, optB88-vdW and RPBE are single points on those structures. optB88-vdW is close kin to rev-vdW-DF2, so their agreement shows little. RPBE has no dispersion, so it binds large fragments too weakly, to the slab and to each other. A star marks what is adsorbed. Energies are electronic, with no zero-point energy unless they say so. PET-MAD ran with D3 dispersion. The slab is Ir48Si48, with its lowest 48 atoms held, in a cell of 1.57 nm² by 22.5 Å, with a dipole correction. Its k-mesh is 2×2 shifted for structures and 2×2 shifted for energies, which are extrapolated from a Gaussian smearing of 0.2 eV. Each energy had a search for lower electronic states. rev-vdW-DF2's also tested for a magnet, and the other methods have spin only where it found one. In a bond or a structure the slab's atoms are marked (s) and the layer's (l), and z is from the slab's highest atom under the layer alone. Atoms count as bonded within 1.22 times the sum of their covalent radii plus 0.1 Å, and hollows of different stacking aren't told apart. Wavenumbers are with the slab held still, so by the reduced mass the stretch of a bond to one of its atoms is too low, by up to about half where that atom is much the lighter. The layer is held still too, so the stretch of a heavy atom's bond to one of its light atoms can be several times too low. The layer's copies are spectators, and whatever the equation names is added to them. Every structure has that same count, which stay whole on the slab but are arranged anew, and its energy is taken against the layer alone, as its own search arranged it, which needn't be the lowest way. What is added can squeeze the spectators into the rest of a small cell, which can cost more than on a wide face at this coverage. Only a metal atom that is added, bare or in a complex, may bond to spectators, and not if one of its ligands is their like. Any other bond to one counts as another species, and so as another step. Whether such a layer would form, or last at a process's temperature, isn't tested here.", "the_layer_alone_in_rev-vdW-DF2": {"copies_by_their_bonds": {"F to 1 Si": 14, "F to 1 Ir and 1 Si": 2}, "it_rebuilds_the_face": "It moves atoms of the slab by up to about 1.5 Å."}, "known_errors": ["Against 9 binding energies of H, O and small molecules on Ru, Rh and Ir, derived from measurements, the mean absolute error was 0.33 eV (29% of the mean size) in rev-vdW-DF2, 0.49 (43%) in r²SCAN+rVV10, 0.33 (29%) in optB88-vdW and 0.29 (25%) in RPBE. In rev-vdW-DF2, all of them were too strong. RPBE's error is mostly that of NH₃ and two alkanes, which it binds too weakly or not at all. In rev-vdW-DF2, 7 differences between them of over 0.2 eV (0.61 on average) were 25% off, and 100% had the right sign. So rev-vdW-DF2 missed our pass mark (0.2 eV and 25%, with differences under 50% off and 85% right in sign). Trends between faces are barely tested. No measured case had a halogen, a precursor or a large ligand, or was on Mo or a compound.", "In all 26 whole reactions that were checked against tabulated enthalpies (of metal halides, carbonyls and RuO₄), all four methods put the way from the gaseous precursor to the film too far uphill, by a mean 1.6 to 1.9 eV a molecule (47% to 57% of the mean size). Their spread doesn't show this error, and how it's shared among the steps is unknown.", "That check is of clean faces. Among spectators only two values were checked, water's binding among O on Ru and CO's barrier to burning among O on Rh (with 0.44 of a layer, against the measured 0.5), and the mean absolute error was 0.18 eV (20% of the mean size) in rev-vdW-DF2, 0.33 (37%) in r²SCAN+rVV10, 0.18 (21%) in optB88-vdW and 0.27 (30%) in RPBE. These are too few for a pass.", "A lower arrangement may exist. A fragment that is no step's reactant has seldom had such a start.", "Of 161 random states and tops on covered faces, a search twice as long from another seed found one lower by over 0.1 eV for 29 (18%), by 1.12 eV at most, and only a higher one for 25. It found one for 1 of the 2 that had none.", "In 14 random cases with no spin in the narrower cells, VASP's r²SCAN+rVV10 gave the saddles' heights over their two ends within 0.008 eV of this program's on average (1.0% of their mean size), and 0.04 eV at worst."], "search": "The learned potential PET-MAD relaxed 120 starts, and then 96 changes to the lowest. Some were set aside, as one of the slab's atoms left its site (26 starts); it bonded to a spectator (21 starts); a spectator rose out of contact with the slab (13 starts); it broke up (9 starts). Another learned potential relaxed the lowest again. DFT relaxed 3 of the proposed structures.", "reaction": "Ir(solid) + HF(g) → IrF* + 0.5 H2(g)", "its_energy_eV": {"clean": {"rev-vdW-DF2": 0.63, "r²SCAN+rVV10": 0.68, "optB88-vdW": 0.46, "RPBE": 0.65}}, "in_rev-vdW-DF2": {"bonded": "Ir to 2 Ir and 2 Si", "bonded_on_the_clean_face": "Ir to 4 Ir and 2 Si", "bonds_to_the_slab_Å": {"Ir1–Si(s)": [2.3, 2.46], "Ir1–Ir(s)": [2.52, 2.61]}, "own_bonds_Å": {"Ir1–F2": 1.88}, "bader_charge_e": -0.7, "bader_charges_e": {"Ir1": -0.19, "F2": -0.51}, "work_function_eV": {"the_layer_alone": 6.91, "with_it": 7.15}, "wavenumbers_cm-1": "73 84 131 142 154 611", "to_the_nearest_spectators_Å": ["Ir1–F(l) 3.21", "Ir1–F(l) 3.69", "Ir1–F(l) 3.82"]}, "notes_on_the_results": {"doubts": ["IrF*, with the layer, moves an atom of the slab by about 1.99 Å, so it doesn't simply lie on the face as that was cut."]}, "run_times": ["a search for a fragment's layers with the learned potential PET-MAD (120 atoms): 2,787 s on 16 vCPUs (AMD EPYC).", "anneals by molecular dynamics, and relaxations with a learned potential, and not DFT (112 atoms): 114 s on one shared H100.", "relaxations with a learned potential, and not DFT, 2 runs (112 to 114 atoms): 1 to 2 s each on one shared H100.", "rev-vdW-DF2 relaxation of a slab in our DFT code, 8 runs (112 to 114 atoms): 133 to 709 s each on 16 vCPUs (AMD EPYC, Intel Xeon).", "rev-vdW-DF2 single point on a slab in our DFT code, with a search for lower electronic states, 5 runs (112 to 114 atoms): 37 to 606 s each on 16 vCPUs (AMD EPYC, Intel Xeon).", "a search for a fragment's poses with the learned potential PET-MAD (98 atoms): 128 s on 16 vCPUs (AMD EPYC).", "a search for a fragment's poses among spectators with the learned potential PET-MAD (114 atoms): 1,023 s on 16 vCPUs (Intel Xeon).", "r²SCAN+rVV10 single point on a slab in our DFT code, with a search for lower electronic states, 3 runs (112 to 114 atoms): 136 to 233 s each on 16 vCPUs (AMD EPYC).", "optB88-vdW single point on a slab in our DFT code, with a search for lower electronic states, 3 runs (112 to 114 atoms): 43 to 57 s each on 16 vCPUs (AMD EPYC).", "RPBE single point on a slab in our DFT code, with a search for lower electronic states, 3 runs (112 to 114 atoms): 35 to 95 s each on 16 vCPUs (AMD EPYC, Intel Xeon).", "rev-vdW-DF2 force constants of an adsorbate by finite differences in our DFT code (114 atoms): 366 s on 16 vCPUs (Intel Xeon)."]}